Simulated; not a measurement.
{"formula": "Sc3Ru3GeP2", "space_group": "P-62m", "property": "surface energy and work function", "of": {"face": "(1 1 -2 1)", "terminations": ["RuGe, with Sc at 0.41 Å beneath it as cut", "2 P, with 2 Sc at 0.21 Å beneath it as cut"]}, "method": {"name": "r²SCAN on a slab", "program": "dft", "known_error": "In our r²SCAN tests, work functions were 0.2 eV too low on average and up to 0.7 (37 faces of 16 crystals), and five elements' mean surface energies within 21% of measurement; compounds' are untested."}, "notes": ["The surface stress is rough: in our test on one face of a metal, it went from 0.8 to 1.9 N/m with the mesh and the thickness.", "The cut breaks 16.0 Sc–Ru (2.86 to 3.01 Å), 10.6 Sc–P (2.70 Å), 7.1 Sc–Sc (3.44 Å), 5.3 Ru–Ge (2.48 Å), 3.5 Ru–P (2.51 Å), 3.5 Ru–Ru (2.89 Å) and 1.8 Sc–Ge (2.74 Å) bonds per nm², for the two new faces together.", "The slab's two sides differ, so its energy and stress are their means, and any pair of numbers is in the order of the terminations.", "The slab is bare and stoichiometric. A learned potential (PET-OMat) chose its cut and starting positions, from which r²SCAN relaxed it, with its middle held. A reconstruction may have been missed, and no other thickness was tried."], "values": {"mean_surface_energy_J_per_m2": 1.85, "work_function_eV": [4.18, 4.11], "mean_tensile_surface_stress_averaged_over_directions_N_per_m": 1.5, "outer_atoms_move_out_from_slab_middle_A": [{"Ge": 0.18, "Ru": -0.33}, {"P": -0.08}]}, "structure": {"cell": {"a": 6.602, "c": 3.665}, "sites": [["Sc", "3f", 0.4151, 0, 0], ["Ru", "3g", 0.7476, 0, 0.5], ["Ge", "1a", 0, 0, 0], ["P", "2d", "1/3", "2/3", 0.5]], "relaxed_in": "r²SCAN", "starting_structure": "a calculated one from the Open Quantum Materials Database", "slab": {"atoms": 45, "thickness_A": 12.3, "surface_cell": {"a": 7.55, "b": 7.55, "gamma": 98.4}}}, "ground_state": {"method": "r²SCAN", "program": "dft", "energy_above_hull_meV_per_atom": 0, "magnetic_order": "none"}, "run_times": {"this_property": ["The learned potential PET-OMat, first guess at the structure, which DFT may not use (9 atoms): 12 s on 4 vCPUs (AMD EPYC).", "The learned potential PET-OMat, screening and relaxations of candidate slabs, 3 runs (at most 112 atoms): from 30 s (1 face) to 2.9 min (11 faces) on 16 vCPUs, summing to 4.4 min.", "r²SCAN relaxation in a fixed cell, 3 runs (cell with vacuum): from 17 s (27 atoms, 36 k-points, 5 steps) to 2.8 min (45 atoms, 25 k-points, 7 steps) on 16 vCPUs, summing to 4.1 min.", "r²SCAN single point, 3 runs (cell with vacuum): from 18 s (27 atoms, 81 k-points) to 2.0 min (45 atoms, 64 k-points) on 16 vCPUs, summing to 3.9 min.", "r²SCAN single point, 3 runs (9 atoms): from 37 s (1,458 k-points) to 2.4 min (1,728 k-points) on 4 vCPUs (Intel Xeon), summing to 5.0 min.", "Together these used 3.7 vCPU-hours.", "These runs were for 3 cuts of its faces together."]}}